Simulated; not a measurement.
{"fragment": "chd", "formula": "C6H8", "abbreviations": {"chd": "1,3-cyclohexadiene, C6H8"}, "face": "C49-TiSi₂(021)", "about": "Part of a network of reactions for the thermal atomic layer deposition of TiSi2 on itself. The slab was cut from the crystal at rev-vdW-DF2's lattice (a = 3.537, b = 13.585, c = 3.572 Å), and is 8.6 Å thick, with its lowest 56% of atoms held and Si outermost. In rev-vdW-DF2 it had the lowest surface energy, by only 0.1%, of 34 endings of 9 low-index faces that aren't polar, each in its smallest cell, at chemical potentials midway between those of the film's equilibria with its two neighbouring solids. In rev-vdW-DF2's tests of this slab with Cl, CO and an adatom, a finer k-mesh than the energies' moved an energy of adsorption by up to 0.010 eV (0.7%), a wider cell (where the site was the same) by 0.01 eV (0.8%), and more held layers by 0.04 eV (3.3%), where the percentages are of those energies' mean size. By rev-vdW-DF2's static energies this ending would take up more Si even at the film's Si-poor limit, so a lone fragment here binds to a face that would probably be partly covered. The solid TiSi2 of a cycle's reactions is the usual form, against which this one's static energy is -0.015 eV an atom in rev-vdW-DF2. The film is taken to be this form of the crystal, though it may grow in another, or be amorphous.", "method": "Plane-wave PAW DFT. rev-vdW-DF2 made the structures and vibrations, from starts that learned potentials proposed, and r²SCAN+rVV10, optB88-vdW and RPBE are single points on those structures. optB88-vdW is close kin to rev-vdW-DF2, so their agreement shows little, and RPBE has no dispersion, so it binds large fragments too weakly. A star marks what is adsorbed. Each fragment is alone in its cell on a clean face, where a film that grows is crowded and rough. Energies are electronic, with no zero-point energy unless they say so. The slab is Ti30Si60, with its lowest 50 atoms held, in a cell of 1.36 nm² by 25 Å, with a dipole correction. Its k-mesh is 2×2 shifted for structures and 3×3 for energies, which are extrapolated from a Gaussian smearing of 0.2 eV. Each energy had a search for lower electronic states. rev-vdW-DF2's also tested for a magnet, and the other methods have spin only where it found one. Free molecules and solids were relaxed in rev-vdW-DF2 too, in cells and meshes of their own, and each method has one cutoff for them and the slab. Atoms count as bonded within 1.22 times the sum of their covalent radii plus 0.1 Å, and hollows of different stacking aren't told apart. Wavenumbers are with the slab held still, so by the reduced mass the stretch of a bond to one of its atoms is too low, by up to about half where that atom is much the lighter.", "search": "The learned potential PET-MAD relaxed 112 starts, which were made by docking it at random sites. It then tried 96 changes to the lowest. Another learned potential relaxed 144 more starts. DFT relaxed 3 of the proposed structures.", "known_errors": ["Against 9 binding energies of H, O and small molecules on Ru, Rh and Ir, derived from measurements, the mean absolute error was 0.33 eV (29% of the mean size) in rev-vdW-DF2, 0.49 (43%) in r²SCAN+rVV10, 0.33 (29%) in optB88-vdW and 0.29 (25%) in RPBE. In rev-vdW-DF2, all of them were too strong. RPBE's error is mostly that of NH₃ and two alkanes, which it binds too weakly or not at all. In rev-vdW-DF2, 7 differences between them of over 0.2 eV (0.61 on average) were 25% off, and 100% had the right sign. So rev-vdW-DF2 missed our pass mark (0.2 eV and 25%, with differences under 50% off and 85% right in sign). Trends between faces are barely tested. No measured case had a halogen, a precursor or a large ligand, or was on Mo or a compound.", "A random 75 early fragments were searched again, about three times as hard and from another seed. In rev-vdW-DF2 that found a state over 0.1 eV lower (3% of a mean formation energy) in 6 of them, by at most 0.8 eV. The larger ones among them had had about 50 to 65 starts on PET-MAD, where later ones have 112."], "first_starts_that_became_something_else_on_PET-MAD": {"[CH]1[CH2][CH2][CH]2[CH][CH]12*": 2}, "adsorption_energy_eV": {"reaction": "chd(g) → chd*", "rev-vdW-DF2": -1.38, "r²SCAN+rVV10": -1.58, "optB88-vdW": -1.32, "RPBE": 0.01, "range": "1.59 eV, 148% of their mean size (0.26 eV without RPBE)", "signs": "too near zero to tell"}, "formation_energy_eV": {"reaction": "6 CH4(g) → chd* + 8 H2(g)", "rev-vdW-DF2": 5.17, "r²SCAN+rVV10": 5.82, "optB88-vdW": 5.18, "RPBE": 7.27, "range": "2.10 eV, 36% of their mean size (0.65 eV without RPBE)", "signs": "agree"}, "desorption": {"about": "Whole, by detailed balance with an ideal gas, assuming that every collision sticks with no barrier, on 15 sites a nm². It may react sooner. The adsorbate's atoms vibrate harmonically on a rigid slab, with imaginary modes and those under 50 cm⁻¹ raised to that, which understates the entropy of what is loosely bound.", "°C": [200, 300, 400], "rev-vdW-DF2_zero_point_change_on_adsorbing_eV": 0.02, "free_energy_of_adsorption_at_10_Pa_eV": {"rev-vdW-DF2": [-0.01, 0.28, 0.55], "r²SCAN+rVV10": [-0.21, 0.08, 0.35], "optB88-vdW": [0.05, 0.33, 0.61]}, "log10_rate_constant_per_s": {"rev-vdW-DF2": [3.9, 6.3, 8.0], "r²SCAN+rVV10": [1.8, 4.6, 6.5], "optB88-vdW": [4.5, 6.8, 8.5], "range": [2.7, 2.2, 2.0]}, "unbound_at_this_structure_or_too_weakly_bound_for_a_rate_in": ["RPBE"]}, "in_rev-vdW-DF2": {"bonded": "C to 1 Si (×2)", "bonds_to_the_slab_Å": {"C5–Si(s)": [1.97], "C13–Si(s)": [1.98]}, "own_bonds_Å": {"C1–C3": 1.36, "C3–C5": 1.48, "C5–C7": 1.54, "C7–C10": 1.55, "C1–C13": 1.48, "C10–C13": 1.55}, "bader_charge_e": -1.15, "bader_charges_e": {"C1": -0.1, "C3": -0.11, "C5": -0.55, "C7": 0.04, "C10": 0.03, "C13": -0.53}, "work_function_eV": {"clean": 4.95, "with_it": 4.32}, "largest_move_of_a_slab_atom_Å": 0.3, "wavenumbers_cm-1": "58 101 124 181 193 233 359 449 519 527 575 727 765 801 841 865 919 932 986 1013 1055 1058 1078 1133 1191 1200 1245 1267 1290 1329 1341 1419 1433 1535 2896 2915 2919 2930 2937 2943 2948 2962", "poses_and_their_eV_above_it_on_the_structures_mesh": [["C to 1 Si (×2)", 0.0], ["C to 1 Si (×2)", 0.04], ["C to 1 Si (×2)", 0.12]], "structure_Å": "C1 0.00 0.00 1.45; H2 0.20 1.09 1.44; C3 1.04 -0.88 1.43; H4 2.08 -0.49 1.42; C5 0.82 -2.34 1.50; H6 1.73 -2.86 1.85; C7 -0.37 -2.70 2.42; H8 0.01 -2.66 3.45; H9 -0.68 -3.74 2.24; C10 -1.60 -1.77 2.32; H11 -1.91 -1.48 3.34; H12 -2.46 -2.32 1.90; C13 -1.41 -0.45 1.52; H14 -2.05 0.34 1.92; Si(s) 0.64 -2.92 -0.37; Si(s) -1.98 -0.60 -0.37"}, "run_times": ["a search for a fragment's poses with the learned potential PET-MAD (104 atoms): 1,387 s on 16 vCPUs (Intel Xeon).", "relaxations with a learned potential, and not DFT (104 atoms): 26 s on one shared H100.", "rev-vdW-DF2 relaxation of a slab, 4 runs (90 to 104 atoms): 52 to 567 s each on 16 vCPUs (Intel Xeon).", "rev-vdW-DF2 single point on a slab, with a search for lower electronic states, 3 runs (90 to 104 atoms): 31 to 358 s each on 16 vCPUs (AMD EPYC, Intel Xeon).", "r²SCAN+rVV10 single point on a slab, with a search for lower electronic states, 2 runs (90 to 104 atoms): 119 to 266 s each on 16 vCPUs (AMD EPYC, Intel Xeon).", "optB88-vdW single point on a slab, with a search for lower electronic states, 2 runs (90 to 104 atoms): 33 to 60 s each on 16 vCPUs (AMD EPYC).", "RPBE single point on a slab, with a search for lower electronic states, 2 runs (90 to 104 atoms): 44 to 101 s each on 16 vCPUs (AMD EPYC, Intel Xeon).", "rev-vdW-DF2 force constants of an adsorbate by finite differences in the DFT code, 3 runs (104 atoms): 442 to 1,427 s each on 16 vCPUs (AMD EPYC, Intel Xeon)."]}